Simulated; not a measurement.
{"material": "amorphous Si₄₈Se₅₂", "nominal_atomic_percent": {"Se": 52.0, "Si": 48.0}, "how_its_cells_were_made": "A learned potential (a NEP) cooled 6 melts of about 100 atoms (starting temperature 1200 K) at 0.7 K/ps, under 0.3 GPa, and another, PET-MAD, annealed them. VASP, in r²SCAN+rVV10 without spin, then relaxed each glass's atoms and volume at 0 K. The melts were cooled under a load, which was chosen to bring six trial glasses near their measured densities. So fast a quench leaves more disorder than a real glass has, and the composition may really crystallise or unmix.", "cell": "Number 3 of 6. One cell's values scatter about the glass's.", "atoms_in_the_cell": {"Se": 52, "Si": 48}, "structure": {"method": "A learned potential's quench, last relaxed in r²SCAN+rVV10 by our DFT code.", "cubic_cell_side_angstrom": 14.17, "positions_angstrom": {"Se": [[1.52, 8.07, 12.75], [1.76, 10.56, 9.71], [1.41, 9.84, 4.98], [9.53, 9.54, 5.85], [4.92, 12.86, 9.75], [11.22, 1.88, 13.54], [1.75, 3.33, 5.35], [10.61, 2.43, 7.63], [3.55, 12.33, 6.44], [9.04, 1.9, 2.72], [5.38, 9.08, 8.6], [13.0, 8.98, 7.38], [7.58, 11.31, 12.5], [9.24, 10.43, 9.14], [9.19, 4.28, 11.22], [5.69, 11.01, 1.32], [1.5, 4.66, 12.31], [6.08, 4.47, 9.11], [7.29, 13.14, 7.18], [6.62, 4.13, 4.55], [4.68, 1.64, 7.33], [12.1, 13.22, 2.22], [10.65, 6.15, 6.71], [9.02, 7.84, 12.68], [3.71, 6.89, 5.21], [8.47, 12.66, 2.76], [12.92, 10.39, 12.04], [3.63, 1.98, 10.8], [13.98, 6.24, 1.62], [1.3, 1.15, 0.02], [12.12, 8.29, 3.84], [10.07, 5.16, 3.46], [5.29, 0.58, 4.02], [5.09, 7.38, 1.44], [11.51, 5.36, 13.85], [10.95, 13.05, 5.55], [8.95, 8.99, 2.07], [13.88, 9.92, 1.31], [0.03, 13.7, 11.12], [0.46, 13.34, 5.1], [14.07, 1.79, 7.81], [5.17, 8.49, 12.41], [11.79, 7.07, 10.58], [7.41, 1.43, 10.12], [5.18, 1.63, 0.39], [6.45, 10.05, 4.67], [7.54, 4.83, 0.83], [12.48, 12.0, 8.67], [2.58, 5.15, 8.54], [10.38, 13.35, 11.52], [8.25, 6.92, 9.05], [2.18, 11.68, 13.74]], "Si": [[8.68, 12.09, 10.61], [7.49, 10.61, 2.69], [4.29, 5.53, 10.04], [13.94, 11.55, 10.38], [4.18, 1.82, 2.45], [4.36, 7.91, 10.33], [12.58, 3.01, 6.58], [9.6, 6.49, 10.87], [1.82, 3.41, 0.03], [4.17, 3.64, 14.01], [12.15, 13.83, 10.04], [10.38, 9.74, 3.71], [8.2, 4.02, 2.87], [12.23, 1.9, 9.25], [1.57, 11.22, 1.75], [1.46, 6.4, 3.12], [2.85, 9.85, 3.16], [11.35, 8.18, 6.01], [13.02, 5.33, 9.61], [10.97, 3.13, 2.89], [12.58, 2.22, 4.35], [0.9, 6.61, 9.22], [1.87, 1.15, 2.25], [3.38, 7.64, 2.85], [2.88, 4.89, 4.16], [3.65, 4.05, 11.76], [0.09, 7.08, 7.07], [1.4, 7.57, 5.16], [10.55, 12.1, 3.51], [7.13, 13.44, 9.46], [4.78, 3.97, 3.2], [0.11, 3.96, 1.5], [12.04, 3.45, 0.82], [7.5, 8.98, 9.56], [0.53, 2.7, 3.45], [4.79, 11.02, 3.46], [5.4, 2.29, 9.39], [5.08, 13.57, 7.57], [12.7, 5.29, 7.23], [11.27, 3.77, 12.17], [12.59, 14.05, 4.31], [13.13, 3.33, 10.87], [1.72, 13.17, 3.19], [7.31, 9.12, 11.84], [0.58, 10.07, 13.35], [3.88, 12.98, 4.24], [5.33, 5.09, 1.26], [1.97, 8.37, 10.49]]}}, "density": {"method": "The volume that VASP's r²SCAN+rVV10 gave after the learned potential's quench.", "known_error": "It was about 4% under the measured density in 32 chalcogenide glasses and films.", "g_per_cm3": 3.18}, "thermal_conductivity": {"method": "Calculated by the harmonic theory of Allen and Feldman, in r²SCAN+rVV10 without spin, by our plane-wave PAW DFT code. That relaxed the cell's atoms again at its volume, to 0.003 eV/Å, and found its force constants by perturbation theory, at 300 eV and Γ. They were interpolated to 4×4×4 wavevectors, with the long-ranged forces of the Born charges. A mode's diffusivity sums its couplings to the others by the heat flux, and we gave that sum's delta function a Gaussian's standard deviation of 0.61 meV, which is four spacings of the lower half of the modes. The modes have Bose–Einstein statistics, and the structure is frozen at every temperature. Anharmonicity, the long free paths of sound waves, any electrons' heat and a film's interfaces are left out.", "known_error": "It usually reads low, and it failed its check on changes. For about 35 chalcogenide glasses and films at room temperature, it gave a median of about 0.75 of the measured value, and 0.6 to 1.15 for eight in ten. Most bulk selenides read about 0.7, as did Ge₂Sb₂Te₅, the best-measured film, while one laboratory's films and two Te-rich glasses mostly read high. It followed the changes among bulk Ge–Ga–Se glasses, but among like tellurides it did worse than assuming none. Other temperatures are unchecked, and many such glasses soften or crystallise below 600 K.", "at_300_k_w_per_m_k": 0.199, "along_x_y_and_z_at_300_k_w_per_m_k": [0.192, 0.23, 0.173], "by_temperature_w_per_m_k": {"100 K": 0.153, "150 K": 0.174, "200 K": 0.186, "250 K": 0.194, "300 K": 0.199, "400 K": 0.204, "500 K": 0.207, "600 K": 0.208}}, "dielectric_response": {"method": "Perturbation theory in r²SCAN+rVV10 by our DFT code, on one shifted k-point, with the ions' part from the harmonic modes at Γ. One soft mode can dominate that part in a cell.", "known_error": "These weren't checked against measurements, and defect levels in a quenched cell's gap can inflate them. In 99 chalcogenide cells the electronic constant was a median 6% above that of a method in VASP, and the static one 9%.", "electronic_dielectric_constant": 5.99, "static_dielectric_constant": 7.41, "mean_born_charges_e": {"Se": -1.25, "Si": 1.35}}, "run_times": ["r²SCAN+rVV10 relaxation, perturbation theory with a field and Allen–Feldman sums in our DFT code (100 atoms): 677 s on 16 vCPUs (AMD EPYC)."]}